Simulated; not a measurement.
{"formula": "Li3MnO2F2", "space_group": "Cmmm", "property": "effective masses", "method": {"name": "r²SCAN+U without spin–orbit coupling or phonons, as the bare bands' conductivity masses, averaged over each edge's carriers at 300 K", "program": "The DFT code and BoltzTraP2 26.3.1"}, "notes": ["A carrier's mass is the harmonic mean over directions.", "The distance to the next band is the least at one k-point, among the states within 0.1 eV of the edge.", "The masses are averaged over magnetic domains.", "The moments are held in their order, which a real crystal may have lost at 300 K. Another order, even of nearly the same energy, can halve or double a heavy mass.", "Values are capped at 50 mₑ. A heavier mass is only rough, and the interpolation's noise can make it far too light.", "These masses can depend strongly on the U, and with the same U two codes differed by a quarter in one of our tests. Real carriers in such a crystal may hop as small polarons, which are left out.", "The remaining notes are on the crystal's structure and ground state.", "In our tests on oxides, the gap in r²SCAN with a U missed measured ones by 0.5 eV on average, and was about as often too wide as too narrow.", "r²SCAN+U can choose the wrong magnetic order, or give one to a crystal that really has none."], "caution": "Some of these results are doubtful; see the notes after them.", "values": {"electron_mass_mₑ": 2.7, "electron_masses_by_direction_mₑ": {"along c": 0.93, "along a": 24, "along b": "over 50"}, "electron_density_of_states_mass_mₑ": 13, "effective_density_of_conduction_states_at_300_K_per_cm3": 1.2e+21, "distance_to_the_next_conduction_band_of_its_spin_eV": 1.41, "hole_mass_mₑ": 6.0, "hole_masses_by_direction_mₑ": {"along c": 3.5, "along b": 7.1, "along a": 14}, "hole_density_of_states_mass_mₑ": 11, "effective_density_of_valence_states_at_300_K_per_cm3": 9e+20, "distance_to_the_next_valence_band_of_its_spin_eV": 0.27}, "structure": {"cell": {"a": 5.701, "b": 8.71, "c": 2.805}, "sites": [["Li", "2a", 0, 0, 0], ["Li", "4f", 0.25, 0.25, 0.5], ["Mn", "2b", 0.5, 0, 0], ["O", "4h", 0.272, 0, 0.5], ["F", "4i", 0, 0.2394, 0]], "relaxed_in": "r²SCAN+U (U = 1.7 eV on Mn)", "starting_structure": "a calculated one from the Materials Project"}, "ground_state": {"method": "r²SCAN+U", "program": "dft", "energy_above_hull_meV_per_atom": 34, "magnetic_order": "antiferromagnetic"}, "notes_on_the_results": {"notes": ["Electrons: 0.93 mₑ along c, 23.9 along a and 130 along b, with a harmonic mean of 2.66. Their density-of-states mass, with all bands and valleys, is 13.1 mₑ. At the edge's own wavevector, the next band of its spin lies 1.57 eV higher. Among the states within 0.1 eV of the edge, that vertical distance falls to about 1.41 eV.", "The magnetic cell is twice as large as the crystal's primitive cell. That folds the bands, so the next band can be the same one, brought from another wavevector.", "The remaining notes are on the crystal's structure and ground state.", "Learned potentials relaxed some other structures of this formula and put them higher, and DFT didn't calculate them, so one may still be lower."], "on_the_method": {"known_error": "We have no test on magnets or on bands as narrow as its holes', whose masses depend strongly on the functional and the U, and whose real carriers often hop as small polarons."}}, "run_times": {"this_property": ["r²SCAN+U single point with band energies, 6 runs (16 atoms, 280 k-points, spin-polarised): from 11 s (bands at 300 k-points) to 75 s (bands at 320 k-points) on 16 vCPUs, summing to 2.5 min.", "BoltzTraP2, band interpolation and Boltzmann transport (16 atoms, 8 bands, 641 irreducible k-points): 11 s on 4 vCPUs (AMD EPYC).", "Together these used 41 vCPU-minutes."]}}